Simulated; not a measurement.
{"formula": "ScTaO4", "space_group": "Pnc2", "property": "doping limits", "method": {"name": "r²SCAN supercells of the charged native defects, at one k-point, corrected for their size, and set against HSE06's band edges", "program": "VASP 6.6.1, with our DFT code for the band edges and the permittivity, and pydefect 0.10.1 for the correction", "known_error": "Where two crystals' limits differed by 0.75 eV or more, the one with the lower value had reached the higher measured carrier density in 26 of 26 p-type pairs, mostly against three oxides, and 36 of 47 n-type ones, and in wide gaps the limits can be too hopeful by 0.7 eV or more."}, "notes": ["The limits are from vacancies of Sc, Ta and O; interstitial Sc, Ta and O; the antisites O on Sc, O on Ta, Sc on O, Ta on O, Ta on Sc and Sc on Ta. Net charges are in brackets, with any spin. With its electrons paired, each is taken at its usual charges, or, if it has none, at growing charges of both signs, up to one that is too great for it, and beyond 4 only as far as its ions' full charges lead. Unpaired electrons are tried where one of those states has a level for them. A listed state needn't be the defect's stable one anywhere in the gap, and at a high charge may include carriers that the host traps beside it. The supercell has 96 atoms, and its images lie 11.1 Å apart. There, at one mean-value k-point, away from Γ, VASP relaxed 94 defect structures with PBEsol, and then, with r²SCAN, each defect's best at each charge that it held. A relaxation stops, often at its first step in the second functional, once it is predicted to gain under 4 meV more in the first or 8 meV in the second, and that gain is counted. One that runs out of steps may have up to 50 meV left. The size correction (after Kumagai and Oba) uses a static permittivity of 21 to 27 by axis.", "A limit is the Fermi level at which the first of these native defects costs nothing, and says nothing of whether a dopant dissolves or is shallow.", "The remaining notes are on the crystal's structure and ground state.", "In a wide-gap oxide of Ti, V, Nb, Ta, Mo or W, the gap in r²SCAN is typically 0 to 15% below the measured edge of absorption, by our tests."], "values": {"host_band_gap_eV": 5.24, "p_type_limit_above_valence_band_eV": 2.13, "n_type_limit_below_conduction_band_eV": 0.43, "growth_for_these_limits": "the best for each doping"}, "structure": {"cell": {"a": 5.141, "b": 4.781, "c": 5.686}, "sites": [["Sc", "2a", 0, 0, 0], ["Ta", "2b", 0.5, 0, 0.354], ["O", "4c", 0.1862, 0.212, 0.2857], ["O", "4c", 0.342, 0.738, 0.5638]], "relaxed_in": "r²SCAN", "starting_structure": "a calculated one from the Alexandria database"}, "ground_state": {"method": "r²SCAN", "program": "our DFT code", "energy_above_hull_meV_per_atom": 17, "magnetic_order": "none"}, "notes_on_the_results": {"notes": ["Aligned by the mean electrostatic potential, HSE06's valence-band top lies 0.71 eV below r²SCAN's, and its conduction-band bottom 0.39 eV above r²SCAN's, whose gap is 4.14 eV with the supercell's settings. These values leave out spin–orbit coupling, which narrows the ground state's gap by 0.02 eV. HSE06 can make a gap this wide too narrow, and both limits too hopeful. In our tests the limits were up to 0.7 eV too hopeful in main-group oxides and nitrides, and the gaps fell shortest in salts, while those of titanates and a tantalate were about right. The chemical potentials are bounded by the crystal's competing phases, calculated in our DFT code with r²SCAN at 0 K, and by O₂ at 1000 K and 1 bar, with free energies from CODATA and the NIST-JANAF tables. Any lower form of its own formula is ignored.", "p-type limit: 2.13 eV, counted from the valence-band top into the gap. With the Fermi level there, Ta on Sc (2+) costs nothing. This is in the growth that favours p-type doping most, with chemical potentials, counted from the elements at 0 K, of −7.99 eV for Sc, −8.39 eV for Ta and −1.10 eV for O, in equilibrium with O₂ gas at 1000 K and 1 bar and solid Sc₂O₃ from the Materials Project.", "In that growth, with the Fermi level at the valence-band top, the formation energies, in the order in which the donors would pin it, are −4.26 eV for Ta on Sc (2+), −6.72 eV for interstitial Ta (5+), −3.93 eV for interstitial Sc (3+), −2.22 eV for the O vacancy (2+), −6.42 eV for Ta on O (7+), −4.49 eV for Sc on O (5+), −3.25 eV for interstitial Ta (4+, spin 1/2), −4.26 eV for Ta on O (6+, spin 1/2), −1.77 eV for Sc on O (4+, spin 1/2), −1.57 eV for Ta on O (5+), 0.35 eV for interstitial Sc (2+, spin 1/2), 0.24 eV for Ta on Sc (+, spin 1/2), 1.60 eV for Ta on O (4+, spin 1/2), 1.65 eV for Sc on O (3+), 1.41 eV for the O vacancy (+, spin 1/2), 5.09 eV for Ta on O (3+), 4.85 eV for O on Sc (2+, spin 1/2), 5.93 eV for Sc on O (2+, spin 1/2), 8.22 eV for O on Ta (2+, spin 3/2), 8.64 eV for Ta on O (2+, spin 1/2), 6.21 eV for O on Sc (+), 8.77 eV for O on Ta (+, spin 1), 10.00 eV for Sc on O (+) and 12.63 eV for Ta on O (+). Ta on Sc (2+) has 6 O at 1.94 to 2.06 Å, where Sc had 6 O at 2.07 to 2.14 Å.", "n-type limit: 0.43 eV, counted from the conduction-band bottom into the gap. With the Fermi level there, Sc on Ta (2−) costs nothing. This is in the growth that favours n-type doping most, with chemical potentials, counted from the elements at 0 K, of −3.55 eV for Sc, −0.11 eV for Ta and −4.28 eV for O, in equilibrium with solid Ta₂O₅ (structure by analogy) and solid Ta₄O₅ (structure by analogy). The limit depends on how stable solid Ta₂O₅ and solid Ta₄O₅ really are, for which only a predicted structure was used.", "In that growth, with the Fermi level at the conduction-band bottom, the formation energies, in the order in which the acceptors would pin it, are −0.87 eV for Sc on Ta (2−), −0.48 eV for the Sc vacancy (3−), 0.32 eV for O on Sc (5−), 0.90 eV for the Ta vacancy (5−), 0.72 eV for interstitial O (2−), 3.44 eV for O on Sc (4−, spin 1/2), 6.40 eV for O on Ta (5−), 4.41 eV for Ta on O (3−), 5.28 eV for O on Sc (3−), 8.33 eV for O on Ta (4−, spin 1/2), 4.64 eV for Ta on O (2−, spin 1/2), 3.20 eV for Sc on Ta (−, spin 1/2), 11.13 eV for O on Ta (3−), 3.84 eV for interstitial O (−, spin 1/2), 8.28 eV for O on Sc (2−, spin 1/2), 5.04 eV for Ta on O (−), 6.79 eV for Sc on O (−), 13.84 eV for O on Ta (2−, spin 1/2), 11.23 eV for O on Sc (−) and 17.84 eV for O on Ta (−, spin 1). For the Ta vacancy (4−) there is only a rough estimate from PBEsol, by which it would pin the Fermi level later. Sc on Ta (2−) has 6 O at 2.03 to 2.22 Å, where Ta had 6 O at 1.91 to 2.16 Å.", "O on Sc (3+) and O on Ta (3+) are left out, since each doesn't hold that charge here, and takes electrons from the valence band or from distant atoms. O on Ta (7−), O on Ta (6−), Sc on O (3−) and Sc on O (2−) are left out, since each doesn't hold that charge here, and gives electrons to the conduction band or to distant atoms. Whether a defect holds a charge was tested only in PBEsol or r²SCAN, so a state that is left out might be held with the Fermi level between r²SCAN's band edge and HSE06's.", "The remaining notes are on the crystal's structure and ground state.", "The crystal lies 17 meV per atom above another structure of this formula, one from the Materials Project in space group P2/c."]}, "run_times": {"this_property": ["Our DFT code, r²SCAN single point (12 atoms, 72 k-points): 10 s on 4 vCPUs (AMD EPYC).", "Our DFT code, HSE06 single point with band energies (12 atoms, 36 k-points, bands at 1 k-point): 24 s on 16 vCPUs (AMD EPYC).", "Our DFT code, r²SCAN single point with band energies (12 atoms, 128 k-points, bands at 4 k-points): 13 s on 4 vCPUs (AMD EPYC).", "Our DFT code, r²SCAN DFPT Γ-point phonons, permittivity and Born charges with their ground state (12 atoms, 72 k-points, further k-points of its own for the field's response): 25 s on 16 vCPUs (AMD EPYC).", "pydefect, finite-size charge corrections, 145 runs: 2 to 4 s each on 4 vCPUs, summing to 5.8 min.", "Its runs, timed or not, include those on the perfect crystal, and any on an element, but not those behind its hull of competing phases."]}}